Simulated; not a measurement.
{"formula": "ZnIr2S4", "space_group": "Fd-3m", "property": "Seebeck coefficient against doping and temperature", "of": {"carriers": "electrons"}, "method": {"name": "Boltzmann equation at a constant relaxation time, on HSE06's bands with spin–orbit coupling, as our own script fitted them to its levels and r²SCAN's", "program": "The DFT code and BoltzTraP2 26.3.1", "known_error": "In our only tests with gaps over 1 eV in r²SCAN, on three oxides and TiCoSb, whose gaps reach 2.2 eV, it fell short of all 14 measured coefficients, typically by a third."}, "notes": ["BoltzTraP2 interpolated the bands from 90 k-points that symmetry leaves distinct, and misses further points near the edges by about 1 meV.", "Each mass is that of one parabolic band with as many electrons and the same conductivity or Seebeck coefficient.", "While one sign of carrier conducts, the coefficient depends on how the relaxation time changes with energy, and not on its length. The second set of values has scattering in proportion to the density of states, which in doped crystals missed measurements by more, nearly always falling short, and sometimes had the wrong sign.", "Doping only moves the Fermi level in the static crystal's bands, which is crude at 10²¹ per cm³. Phonon drag and polarons are left out, and whether the crystal can be so doped or so heated isn't calculated.", "The remaining notes are on the crystal's structure and ground state.", "The gap in r²SCAN is typically 20 to 30% too narrow, by our tests."], "caution": "Some of these results are doubtful; see the notes after them.", "structure": {"origin_choice": 2, "cell": {"a": 9.996}, "sites": [["Zn", "8a", 0.125, 0.125, 0.125], ["Ir", "16d", 0.5, 0.5, 0.5], ["S", "32e", 0.2633, 0.2633, 0.2633]], "relaxed_in": "r²SCAN", "starting_structure": "a calculated one from the Open Quantum Materials Database"}, "values": {"net_doping_per_cm3": [1e+18, 1e+19, 1e+20, 1e+21], "seebeck_coefficient_microvolt_per_K": {"300 K": [-562, -365, -181, -74], "600 K": [-677, -479, -288, -130], "900 K": [-743, -545, -349, -171]}, "seebeck_coefficient_with_scattering_by_density_of_states_microvolt_per_K": {"300 K": [-508, -310, -122, -36], "600 K": [-597, -399, -208, -72], "900 K": [-661, -463, -269, -110]}, "conductivity_over_relaxation_time_1e18_per_ohm_m_s": {"300 K": [0.056, 0.57, 5.6, 51], "600 K": [0.054, 0.54, 5.3, 50], "900 K": [0.05, 0.5, 5.0, 48]}, "fermi_level_above_the_conduction_band_bottom_eV": {"300 K": [-0.11, -0.04, 0.03, 0.17], "600 K": [-0.27, -0.15, -0.02, 0.15], "900 K": [-0.46, -0.28, -0.1, 0.12]}, "conductivity_mass_in_electron_masses": {"300 K": [0.5, 0.5, 0.5, 0.55], "600 K": [0.53, 0.53, 0.53, 0.56], "900 K": [0.56, 0.56, 0.56, 0.59]}, "seebeck_mass_in_electron_masses": {"300 K": [1.7, 1.7, 1.7, 2.6], "600 K": [2.1, 2.1, 2.1, 2.5], "900 K": [2.3, 2.3, 2.3, 2.5]}, "highest_power_factor_over_relaxation_time_1e10_W_per_m_K2_s": {"300 K": 28, "600 K": 85, "900 K": 140}, "doping_at_that_power_factor_per_cm3": {"300 K": 9e+20, "600 K": 1e+21, "900 K": 1e+21}, "seebeck_coefficient_at_that_power_factor_microvolt_per_K": {"300 K": -77, "600 K": -130, "900 K": -171}, "with_a_coefficient_of_at_least_100_microvolt_per_K": {"highest_power_factor_over_relaxation_time_1e10_W_per_m_K2_s": {"300 K": 26}, "doping_at_that_power_factor_per_cm3": {"300 K": 5e+20}, "seebeck_coefficient_at_that_power_factor_microvolt_per_K": {"300 K": -101}}, "gap_of_these_bands_eV": 2.13}, "ground_state": {"method": "r²SCAN", "program": "dft", "energy_above_hull_meV_per_atom": 3, "magnetic_order": "none"}, "notes_on_the_results": {"notes": ["The bands are r²SCAN's, corrected by a fit to HSE06's own levels at 33 k-points. Near the edges the fit misses a point that is left out of it by about 3 meV, on average.", "The bands have a gap of 2.13 eV, against a gap of 1.29 eV in r²SCAN with spin–orbit coupling.", "Within 0.3 eV of their bottom, the conduction bands have minima at X (3 valleys, shared by 2 bands) and at X (3 valleys, shared by 2 bands, 0.11 eV higher). Valleys with a barrier of under 15 meV between them count as one.", "The highest power factor is sought among the dopings of 10¹⁷ to 10²¹ per cm³ that give the coefficient the carriers' own sign, and leave the Fermi level within 0.5 eV of the gap. At 600 and 900 K it is still rising at one of those limits. At 300 K its coefficient is under 100 μV/K in size, so the carriers' own conduction of heat would leave a poor thermoelectric."]}, "run_times": {"this_property": ["r²SCAN+SOC single point with band energies, 5 runs (14 atoms, 4×4×4 k-mesh): from 9 s (bands at 16 k-points) to 24 s (bands at 55 k-points) on 16 vCPUs (AMD EPYC), summing to 65 s.", "r²SCAN+SOC single point with band energies (14 atoms, 4×4×4 k-mesh, bands at 3 k-points): 49 s on 4 vCPUs (Intel Xeon).", "Gaussian-process model of a hybrid's correction to the bands, 3 runs: 1 to 2 s each on 4 vCPUs (AMD EPYC), summing to 4 s.", "HSE06+SOC single point with band energies, 2 runs (14 atoms, 16 k-points, light settings): 80 s (bands at 12 k-points) and 2.1 min (bands at 18 k-points) on 16 vCPUs (AMD EPYC).", "BoltzTraP2, band interpolation and Boltzmann transport (14 atoms, 10 bands, 90 irreducible k-points): 5 s on 4 vCPUs (AMD EPYC).", "BoltzTraP2, band interpolation and search for valleys (14 atoms, 10 bands, 90 irreducible k-points): 2 s on 4 vCPUs (AMD EPYC).", "Together these used 77 vCPU-minutes."]}}